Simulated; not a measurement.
{"material": "amorphous SiO₂/largely crystalline HfO₂ with an oxide layer of Hg, at 10.9×10¹⁴ cations/cm²", "family": "thinner and thicker dipole layers between amorphous silica and largely crystalline hafnia", "design": {"dopant": "Hg", "codopant": null, "share": 50, "cations": 12}, "added_cations_1e14_per_cm2": {"Hg": 10.88}, "method": "Learned potentials made this structure. NEP89 quenched the two films, and PET-MAD relaxed them, and then, with every mass set to 25 u, melted the middle of the stack at 5000 K, held it at 3200 K for 4.5 ps, cooled it to 1400 K in 9 ps and then to 100 K, and relaxed it. r²SCAN at 500 eV (PAW, Γ point, dipole correction) then relaxed it for up to 12 steps, towards 0.12 eV/Å. Atoms tagged 0 stayed where the potentials put them, and those tagged 2 moved as one body. The undoped stacks' and crystalline oxides' values were calculated beforehand in the DFT code, with the same PAW files. A threshold shift is the vacuum step of a blank, which is the same stack with a layer of HfO₂, less this stack's. The blank's layer has as many cations as this one. What HSE06 adds to the blank is taken from a blank with eight. No cell was tested for whether bonds still join the silica to the hafnia.", "check_against_measurements": "At this dose the method failed its check. With La, Al and Y, mean shifts from the blank were 0.37 V off, where predicting no shift gives 0.29, though the three came out in the measured order. From the stack with no layer, which wasn't the check's zero, they were 0.20 V off. The measured values were interpolated or scaled from other doses, and the other elements and quantities are unchecked at this one. No measured shift was compared for Hg.", "limits": "There is no silicon channel, gate metal or fixed charge, and the layer was put at the interface by hand. The potentials have no explicit long-range electrostatics. PET-MAD's energies favour large dipoles more than r²SCAN's do, so it probably exaggerates differences between layers. The slab's free faces can set its gap. The melt's height is fixed by an assumed volume for each oxide, which the added thickness mostly repeats.", "note": "This is one small glass. Its step scatters from glass to glass by 0.6 to 1.2 V, depending on the layer, so only the mean of many is a prediction. A state's shares are as the DFT code divides it among the atoms, and another division would give other shares.", "zero_of_the_shifts": "The blank only adds HfO₂ to HfO₂, which should shift nothing, yet its vacuum step lies 0.41 ± 0.05 V from that of the stack with no layer, for an unknown cause. So the zero of these shifts is unsure by about that much, and those from the blank were mostly more negative than the measured ones.", "r2SCAN": {"vacuum_step_hafnia_less_silica_eV": -0.382, "slab_gap_eV": 1.728, "highest_filled_state_shares": {"Si": 0.0, "O": 0.83, "Hf": 0.02, "Hg": 0.15}, "lowest_empty_state_shares": {"Si": 0.03, "O": 0.52, "Hf": 0.04, "Hg": 0.41}, "threshold_shift_V": -1.281, "largest_force_left_eV_per_angstrom": 0.504, "dopants": {"Hg": {"effective_coordination_number": 2.63, "oxygen_bond_angstrom": 2.118, "share_of_its_oxygens_on_Si": 0.35, "share_of_its_oxygens_on_Hf": 0.69}}, "Si_O_Si_bridges": 43, "oxygens_on_one_Si": 10, "O_O_bonds": 0}, "structure_from_the_learned_potentials": {"cell_angstrom": [10.5, 10.5, 30.0], "elements": "Si O O Si O O O O O O O O O O Si O O O O Si O Si O Si O O O Si O O Si O Si Si O O O O O Si O O Si Si Si Si Si O O O O O O Si Si O O O Si Si Si Si O O O O O O Si Si O O O O O Hf O O Hf Hf O O O Hf Hf O Hf O Hf O O Hf O O O O O O O O O O Hf Hf O Hf O Hf Hf Hf O O Hf O O O O O O O O Hf O O O O O O Hf O O Hf O Hf Hf O Hf O Hf Hf Hf O O O O Hg Hg Hg O O O Hg Hg O O Hg O O O O Hg Hg O Hg Hg Hg O Hg", "tags": "011000001100101101111111010100100110011011101011111001101100001100000110122221121212221222111222221221211121111121112211121121211222111122212122111111111111111111111111", "positions_angstrom": [[5.218, 5.362, 7.783], [1.366, 6.073, 11.49], [7.92, 3.803, 9.124], [4.324, 3.213, 5.894], [1.137, 1.319, 5.71], [6.629, 0.207, 5.912], [0.399, 10.289, 7.864], [4.559, 6.758, 7.224], [1.468, 5.027, 9.048], [4.788, 9.789, 10.565], [2.836, 3.386, 5.252], [2.194, 7.564, 6.44], [1.068, 10.198, 10.358], [7.838, 1.337, 8.03], [1.08, 3.446, 8.897], [0.742, 7.783, 9.579], [4.456, 1.588, 6.023], [9.09, 9.379, 9.574], [5.285, 9.045, 13.055], [8.493, 3.685, 14.114], [5.214, 5.508, 9.386], [4.137, 10.103, 9.14], [3.18, 0.866, 9.48], [5.975, 4.805, 12.844], [0.028, 6.51, 5.291], [7.289, 9.848, 11.468], [10.154, 7.907, 7.445], [0.923, 10.045, 12.041], [5.563, 3.87, 5.018], [4.366, 4.037, 7.316], [1.961, 1.11, 10.474], [4.326, 9.26, 6.071], [7.028, 4.199, 5.72], [8.706, 5.226, 8.791], [9.783, 10.14, 12.094], [3.38, 8.829, 8.436], [7.637, 2.713, 5.928], [9.156, 3.948, 15.566], [4.429, 4.126, 15.143], [1.472, 2.885, 5.988], [6.022, 7.602, 10.882], [7.601, 6.382, 9.139], [5.849, 9.07, 11.562], [0.607, 7.782, 6.122], [0.751, 6.2, 9.994], [0.201, 0.11, 6.243], [8.689, 10.322, 10.839], [6.709, 5.192, 11.466], [1.588, 9.097, 13.153], [4.959, 6.073, 13.312], [4.568, 1.576, 14.488], [1.792, 2.91, 7.58], [9.182, 0.542, 5.931], [6.424, 6.197, 10.239], [8.604, 2.32, 9.083], [9.522, 5.233, 7.341], [7.094, 4.55, 13.967], [9.761, 5.555, 9.982], [10.381, 8.952, 8.677], [7.81, 1.194, 6.428], [5.103, 0.162, 6.464], [3.623, 8.076, 7.01], [10.094, 2.81, 8.673], [8.666, 1.402, 10.432], [5.194, 0.178, 8.072], [0.514, 9.245, 5.407], [6.644, 5.122, 7.015], [0.252, 3.848, 5.515], [9.777, 5.136, 5.754], [4.081, 3.073, 13.981], [1.538, 2.649, 10.248], [8.309, 4.967, 5.032], [5.404, 4.297, 19.378], [5.435, 8.455, 23.157], [5.437, 5.736, 22.973], [1.939, 6.99, 24.555], [1.938, 5.737, 22.973], [2.253, 6.059, 15.002], [8.821, 5.454, 20.606], [5.433, 1.735, 24.546], [9.375, 8.937, 15.202], [3.684, 0.442, 24.911], [3.638, 9.749, 21.368], [7.184, 9.573, 23.443], [0.186, 4.328, 23.461], [1.933, 3.21, 23.164], [5.583, 5.647, 20.918], [7.182, 2.882, 24.98], [8.932, 1.735, 24.549], [8.935, 3.213, 23.168], [7.186, 6.969, 21.118], [4.28, 6.159, 15.434], [0.587, 2.906, 16.945], [7.184, 8.137, 24.977], [1.929, 0.486, 22.96], [8.939, 5.741, 22.979], [8.932, 0.488, 22.96], [1.937, 8.457, 23.157], [7.571, 6.405, 18.709], [0.183, 2.882, 24.982], [5.434, 0.484, 22.959], [10.356, 6.84, 20.467], [3.685, 4.325, 23.453], [2.275, 0.515, 20.894], [3.694, 7.789, 16.542], [3.54, 3.393, 19.415], [3.687, 8.138, 24.976], [1.637, 5.722, 20.891], [1.618, 1.44, 17.911], [9.034, 3.065, 17.476], [6.01, 9.509, 18.256], [1.77, 2.268, 19.797], [5.436, 6.989, 24.556], [7.186, 4.431, 21.35], [5.034, 7.077, 19.465], [9.004, 8.713, 19.028], [7.182, 0.44, 24.916], [3.689, 5.693, 24.928], [7.211, 9.774, 21.022], [2.303, 7.51, 20.176], [3.34, 2.405, 17.721], [3.686, 9.573, 23.439], [4.052, 1.795, 20.553], [6.302, 6.47, 16.01], [7.186, 5.694, 24.933], [8.049, 2.115, 13.884], [8.936, 8.46, 23.165], [0.452, 9.803, 21.24], [3.19, 6.921, 18.368], [5.436, 3.209, 23.162], [0.193, 5.694, 24.936], [1.932, 1.735, 24.548], [2.435, 0.091, 16.385], [6.957, 8.226, 19.572], [6.279, 5.239, 17.76], [7.032, 3.576, 17.152], [0.187, 9.575, 23.441], [0.181, 0.44, 24.916], [8.938, 6.992, 24.561], [0.547, 8.515, 19.561], [7.185, 4.327, 23.458], [9.824, 1.464, 18.713], [3.683, 2.883, 24.977], [0.19, 8.138, 24.975], [4.986, 3.524, 12.663], [7.842, 7.664, 15.555], [1.362, 8.539, 15.751], [8.516, 10.146, 17.676], [2.32, 5.118, 19.059], [0.092, 4.497, 21.351], [1.295, 7.695, 17.822], [1.424, 4.493, 15.982], [3.177, 6.18, 12.27], [9.408, 4.238, 12.882], [9.042, 4.254, 19.026], [3.544, 10.203, 13.754], [4.254, 5.447, 17.332], [1.889, 0.934, 12.124], [1.762, 10.208, 19.058], [3.617, 4.757, 21.293], [6.2, 1.896, 15.777], [9.215, 0.934, 20.709], [8.086, 1.315, 16.634], [0.782, 3.686, 13.046], [5.71, 0.637, 20.632], [8.792, 0.281, 14.41], [2.542, 3.014, 13.625], [4.267, 10.055, 17.291]]}, "structure_after_r2SCAN": {"cell_angstrom": [10.5, 10.5, 30.0], "elements": "Si O O Si O O O O O O O O O O Si O O O O Si O Si O Si O O O Si O O Si O Si Si O O O O O Si O O Si Si Si Si Si O O O O O O Si Si O O O Si Si Si Si O O O O O O Si Si O O O O O Hf O O Hf Hf O O O Hf Hf O Hf O Hf O O Hf O O O O O O O O O O Hf Hf O Hf O Hf Hf Hf O O Hf O O O O O O O O Hf O O O O O O Hf O O Hf O Hf Hf O Hf O Hf Hf Hf O O O O Hg Hg Hg O O O Hg Hg O O Hg O O O O Hg Hg O Hg Hg Hg O Hg", "tags": "011000001100101101111111010100100110011011101011111001101100001100000110122221121212221222111222221221211121111121112211121121211222111122212122111111111111111111111111", "positions_angstrom": [[5.218, 5.362, 7.783], [1.362, 6.066, 11.468], [7.895, 3.842, 9.094], [4.324, 3.213, 5.894], [1.137, 1.319, 5.71], [6.629, 0.207, 5.912], [0.399, 10.289, 7.864], [4.559, 6.758, 7.224], [1.428, 4.98, 9.071], [4.718, 9.874, 10.592], [2.836, 3.386, 5.252], [2.194, 7.564, 6.44], [1.108, 10.103, 10.418], [7.838, 1.337, 8.03], [1.047, 3.402, 8.894], [0.725, 7.76, 9.558], [4.456, 1.588, 6.023], [9.099, 9.408, 9.578], [5.281, 9.055, 13.032], [8.559, 3.664, 13.946], [5.276, 5.55, 9.38], [4.114, 10.125, 9.135], [3.12, 0.869, 9.441], [6.235, 4.917, 12.635], [0.028, 6.51, 5.291], [7.254, 9.928, 11.435], [10.154, 7.907, 7.445], [0.881, 10.019, 12.104], [5.563, 3.87, 5.018], [4.366, 4.037, 7.316], [1.947, 1.046, 10.509], [4.326, 9.26, 6.071], [7.028, 4.199, 5.72], [8.691, 5.261, 8.762], [9.753, 10.228, 12.073], [3.38, 8.829, 8.436], [7.637, 2.713, 5.928], [9.317, 3.917, 15.339], [4.442, 4.109, 14.719], [1.472, 2.885, 5.988], [6.022, 7.741, 10.739], [7.638, 6.495, 8.982], [5.819, 9.149, 11.529], [0.607, 7.782, 6.122], [0.72, 6.184, 9.988], [0.201, 0.11, 6.243], [8.674, 10.376, 10.822], [7.004, 5.423, 11.321], [1.415, 9.019, 13.227], [5.097, 6.087, 13.04], [4.626, 1.632, 14.071], [1.792, 2.91, 7.58], [9.182, 0.542, 5.931], [6.499, 6.353, 10.121], [8.574, 2.358, 9.066], [9.522, 5.233, 7.341], [7.349, 4.77, 13.779], [9.719, 5.573, 9.978], [10.381, 8.952, 8.677], [7.81, 1.194, 6.428], [5.103, 0.162, 6.464], [3.623, 8.076, 7.01], [10.057, 2.819, 8.612], [8.645, 1.455, 10.417], [5.194, 0.178, 8.072], [0.514, 9.245, 5.407], [6.644, 5.122, 7.015], [0.252, 3.848, 5.515], [9.777, 5.136, 5.754], [4.296, 3.099, 13.462], [1.435, 2.552, 10.234], [8.309, 4.967, 5.032], [5.526, 4.221, 19.041], [5.554, 8.404, 22.802], [5.555, 5.684, 22.617], [2.057, 6.939, 24.199], [2.056, 5.685, 22.617], [2.296, 5.992, 14.702], [8.951, 5.408, 20.268], [5.552, 1.684, 24.19], [9.19, 9.07, 14.892], [3.802, 0.39, 24.555], [3.754, 9.692, 20.99], [7.303, 9.521, 23.087], [0.304, 4.276, 23.105], [2.051, 3.159, 22.808], [5.706, 5.576, 20.583], [7.3, 2.831, 24.625], [9.05, 1.684, 24.193], [9.053, 3.162, 22.812], [7.238, 6.954, 20.848], [4.332, 6.126, 15.109], [0.69, 2.785, 16.582], [7.303, 8.085, 24.621], [2.047, 0.435, 22.604], [9.058, 5.69, 22.623], [9.05, 0.437, 22.604], [2.056, 8.406, 22.801], [7.739, 6.314, 18.494], [0.301, 2.83, 24.626], [5.552, 0.433, 22.603], [10.476, 6.812, 20.113], [3.803, 4.274, 23.097], [2.402, 0.458, 20.544], [3.778, 7.751, 16.2], [3.662, 3.369, 19.087], [3.805, 8.087, 24.62], [1.747, 5.708, 20.545], [1.782, 1.399, 17.569], [9.137, 2.985, 17.203], [6.138, 9.383, 17.962], [1.912, 2.223, 19.429], [5.554, 6.937, 24.2], [7.308, 4.386, 20.99], [5.177, 6.934, 19.034], [9.103, 8.642, 18.672], [7.3, 0.389, 24.56], [3.807, 5.642, 24.572], [7.346, 9.743, 20.696], [2.396, 7.488, 19.742], [3.514, 2.376, 17.378], [3.804, 9.522, 23.083], [4.174, 1.758, 20.22], [6.312, 6.488, 15.753], [7.304, 5.642, 24.577], [7.786, 2.23, 13.832], [9.054, 8.408, 22.809], [0.571, 9.749, 20.856], [3.288, 6.866, 17.993], [5.554, 3.158, 22.806], [0.312, 5.643, 24.58], [2.05, 1.684, 24.192], [2.705, 0.065, 16.01], [7.103, 8.183, 19.303], [6.354, 5.308, 17.495], [7.142, 3.68, 16.837], [0.305, 9.524, 23.085], [0.299, 0.389, 24.56], [9.056, 6.94, 24.206], [0.631, 8.496, 19.186], [7.303, 4.276, 23.102], [10.009, 1.391, 18.41], [3.801, 2.831, 24.621], [0.308, 8.086, 24.619], [5.441, 3.542, 12.358], [7.728, 7.775, 15.236], [1.244, 8.318, 15.353], [8.549, 10.161, 17.438], [2.414, 5.074, 18.715], [0.234, 4.46, 20.991], [1.335, 7.672, 17.364], [1.493, 4.396, 15.642], [3.248, 6.126, 12.086], [9.543, 3.856, 12.672], [9.204, 4.168, 18.729], [3.674, 10.024, 14.117], [4.312, 5.358, 16.973], [1.883, 0.878, 12.17], [1.904, 10.156, 18.676], [3.726, 4.722, 20.932], [5.947, 2.199, 15.722], [9.376, 0.989, 20.426], [7.956, 1.354, 16.56], [0.968, 3.56, 12.75], [5.819, 0.578, 20.294], [8.487, 0.389, 14.257], [2.948, 3.368, 12.632], [4.426, 9.992, 17.087]]}, "run_times": ["melt and quench of 2 cells with the learned potential PET-MAD, 64 runs (168 atoms): 2,185 to 7,542 s each on 4 vCPUs (AMD EPYC, Intel Xeon).", "r²SCAN relaxation, 117 runs (168 atoms): 182 to 1,627 s each on 16 vCPUs (AMD EPYC, Intel Xeon).", "HSE06 single point, 3 runs (168 atoms): 560 to 1,955 s each on 16 vCPUs (AMD EPYC, Intel Xeon)."]}